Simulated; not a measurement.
{"formula": "K2TlNpBr6", "space_group": "P2_1/c", "property": "relaxed structure and formation energy", "method": {"name": "r²SCAN+rVV10", "program": "dft", "known_error": "On compounds of Pa to Cm in our tests, with or without rVV10, it missed over 50 measured formation enthalpies by 0.07 to 0.08 eV per atom and 147 volumes by 2.2% on average."}, "notes": ["A learned potential took the relaxation's first steps, and DFT finished it. No distortion of lower symmetry was looked for, except any that an order of spins or orbitals brings, so the crystal may be unstable against one.", "The values with spin–orbit coupling rest on a further run, with no atom moved and the spins started along c. All the others leave it out. With Pa to Cm we haven't tested the coupling's effect on the formation energy against measurement, and it can differ much between functionals and between programs.", "The hull is built from a list of measured and predicted phases of these elements, in the same method. Most of those were relaxed by a learned potential and then loosely by DFT, which in a few left the potential's cell as it was.", "In our tests the cohesive energies of Th to Cm missed by up to 1 eV per atom.", "Without spin–orbit coupling, which lowers free atoms of Tl, Pb, Bi and Po, the cohesive energy is too high.", "A label such as Br1 counts that element's sites, in the structure's order.", "The formation energy is relative to bcc K, hcp Tl, α-Np and solid Br₂.", "Our list of phases has no other structure of this formula, so none was compared.", "A partly filled 5f shell has several states in r²SCAN, and a calculation can end in one that is up to 0.1 eV per atom above the lowest, with another gap and another ranking of the magnetic orders.", "The moments on neptunium are the spins alone, without the orbital moment, which opposes the spin and is usually as large or larger. The real moments on neptunium, and their order, may be quite different, or they may vanish.", "Neptunium has no stable isotope, so this crystal is radioactive.", "With spin–orbit coupling a gap in r²SCAN+rVV10 is usually too narrow, so it needn't be nearer the real one than the gap without.", "r²SCAN+rVV10 can choose the wrong magnetic order, or give one to a crystal that really has none."], "caution": "Some of these results are doubtful; see the notes after them.", "values": {"formation_energy_eV_per_atom": -1.746, "energy_above_hull_meV_per_atom": 50, "cohesive_energy_eV_per_atom": 3.55, "band_gap_eV": 1.87, "gap_is_direct": false, "least_direct_gap_eV": 1.9, "density_g_per_cm3": 4.64, "volume_Å3_per_atom": 35.72, "magnetic_order": "ferromagnetic", "kind_of_order_is_decided_in_this_method": false, "net_moment_μB_per_formula_unit": 4.0, "formation_energy_with_spin_orbit_eV_per_atom": -1.703, "band_gap_with_spin_orbit_eV": 1.7, "dimensions_of_bonding": 3, "is_polar": false, "nearest_neighbours_Å": {"Np–Br": 2.89, "Tl–Br": 3.23, "K–Br": 3.24}, "neighbours": {"K": "7 Br at 3.24 to 3.77 Å [1 more Br at 4.17 Å]", "Tl": "6 Br (2 at 3.23, 2 at 3.25 and 2 at 3.26 Å) [TlBr₆ octahedron, angles 82 to 98°]", "Np": "6 Br (4 at 2.89 and 2 at 2.90 Å) [NpBr₆ octahedron]", "Br1": "1 Np at 2.89 Å, 1 Tl at 3.23 Å and 3 K (1 at 3.27, 1 at 3.48 and 1 at 3.77 Å)", "Br2": "1 Np at 2.90 Å, 1 Tl at 3.26 Å and 2 K at 3.34 and 3.47 Å", "Br3": "1 Np at 2.89 Å, 2 K at 3.24 and 3.25 Å and 1 Tl at 3.25 Å"}, "lowest_mixture_of_other_formulas": [{"formula": "K2NpBr5", "space_group": "Pnma", "share_of_atoms": 0.8, "formation_energy_eV_per_atom": -2.006, "structure_is_by_analogy": true}, {"formula": "TlBr", "space_group": "Pm-3m", "share_of_atoms": 0.2, "formation_energy_eV_per_atom": -0.954, "structure_is_from": "the Materials Project"}], "energy_above_that_mixture_meV_per_atom": 50}, "structure": {"cell": {"a": 7.56, "b": 8.553, "c": 12.988, "beta": 121.71}, "sites": [["K", "4e", 0.1998, 0.0991, 0.7443], ["Tl", "2a", 0, 0, 0], ["Np", "2d", 0.5, 0, 0.5], ["Br", "4e", 0.1249, 0.1678, 0.4375], ["Br", "4e", 0.2724, 0.7078, 0.4214], ["Br", "4e", 0.4183, 0.0677, 0.261]], "relaxed_in": "r²SCAN+rVV10", "before_relaxation": {"source": "a calculated one from the Alexandria database", "space_group": "P2_1/c", "cell": {"a": 7.892, "b": 8.553, "c": 13.898, "beta": 124.1}, "sites": [["K", "4e", 0.216, 0.086, 0.7502], ["Tl", "2a", 0, 0, 0], ["Np", "2d", 0.5, 0, 0.5], ["Br", "4e", 0.1371, 0.1779, 0.4306], ["Br", "4e", 0.2632, 0.7128, 0.4258], ["Br", "4e", 0.4105, 0.0587, 0.2699]]}}, "notes_on_the_results": {"notes": ["Through its 6 Br, Tl shares corners with 6 Np. Through its 6 Br, Np shares corners with 6 Tl. That count leaves out K.", "The magnetic order is undecided, since the lowest states are too close to rank with confidence. The spins lie 7.6 Å or more apart and hardly couple, so they would be paramagnetic at all but the lowest temperatures.", "The band gap is indirect, from the zone-boundary point k = (0, 0.5, 0.5) to the zone-boundary point k = (0.5, 0.5, −0.5). Both edges of the gap belong to the majority spin. The least direct gap within one spin lies at the zone-boundary point k = (0, 0.5, 0.5). r²SCAN puts the filled 5f levels of neptunium too high and the empty ones too low, so the real gap may be much wider than r²SCAN's, as it was by 1.5 to 2 eV in our tests of three dioxides. Here k is in the reciprocal axes of the conventional cell."]}, "run_times": {"relaxation_and_ground_state": ["The learned potential PET-OMat, first guess at the structure, which DFT may not use (20 atoms): 14 s on 4 vCPUs (AMD EPYC).", "r²SCAN+rVV10 single point, 17 runs (spin-polarised): from 24 s (20 atoms, 18 k-points, light settings) to 3.7 min (40 atoms, 8 k-points, light settings) on 16 vCPUs, summing to 28 min.", "r²SCAN+rVV10 relaxation, 7 runs (spin-polarised): from 1.7 min (20 atoms, 18 k-points, 2 steps) to 12 min (20 atoms, 18 k-points, 13 steps) on 16 vCPUs, summing to 39 min.", "r²SCAN+rVV10 single point with band energies, 3 runs (20 atoms, spin-polarised): from 56 s (12 k-points, bands at 17 k-points) to 4.5 min (64 k-points, bands at 33 k-points) on 16 vCPUs, summing to 8.8 min.", "r²SCAN+rVV10+SOC single point with band energies, 2 runs (20 atoms, 12 k-points): 9.5 min (bands at 17 k-points) and 58 min (with a search for the band edges over many further k-points) on 16 vCPUs (Intel Xeon).", "Together these used 38 vCPU-hours."]}}